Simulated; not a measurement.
{"formula": "YRhPdAu", "space_group": "Pmmm", "property": "relaxed structure and formation energy", "method": {"name": "r²SCAN", "program": "dft", "known_error": "On alloys and other crystals with few anions or none in our tests, it missed measured formation enthalpies by 0.05 eV per atom and volumes by 1.5% on average. Its competing phases and elements may have used any of our builds. Put on one zero, their energies agreed within 0.13 meV per atom in nine of ten, but about one magnetic run in fifty ended in another state."}, "notes": ["A learned potential took the relaxation's first steps, and DFT finished it. No distortion of lower symmetry was looked for, except any that an order of spins or orbitals brings, so the crystal may be unstable against one.", "The values with spin–orbit coupling rest on a further run, with no atom moved. All the others leave it out.", "The hull is built from a list of measured and predicted phases of these elements, in the same method. Most of those were relaxed by a learned potential and then loosely by DFT, which in a few left the potential's cell as it was.", "In our tests the cohesive energies of 22 transition metals missed by 0.4 eV per atom on average, and a compound carries its elements' errors in proportion.", "The states at the Fermi level are averaged over about 0.1 eV.", "Our list of phases has no other structure of this formula, so none was compared."], "structure": {"cell": {"a": 3.931, "b": 4.164, "c": 4.255}, "sites": [["Y", "1a", 0, 0, 0], ["Rh", "1f", 0.5, 0.5, 0], ["Pd", "1d", 0.5, 0, 0.5], ["Au", "1g", 0, 0.5, 0.5]], "relaxed_in": "r²SCAN", "before_relaxation": {"source": "a calculated one from the Alexandria database", "space_group": "Pmmm", "cell": {"a": 3.944, "b": 4.223, "c": 4.301}, "sites": [["Y", "1a", 0, 0, 0], ["Rh", "1f", 0.5, 0.5, 0], ["Pd", "1d", 0.5, 0, 0.5], ["Au", "1g", 0, 0.5, 0.5]]}}, "values": {"formation_energy_eV_per_atom": -0.756, "energy_above_hull_meV_per_atom": 9, "cohesive_energy_eV_per_atom": 5.03, "band_gap_eV": 0.0, "states_at_fermi_level_per_eV_per_atom": 0.52, "unenhanced_sommerfeld_coefficient_mJ_per_K2_per_mol_of_atoms": 1.22, "density_g_per_cm3": 11.81, "volume_Å3_per_atom": 17.41, "magnetic_order": "none", "formation_energy_with_spin_orbit_eV_per_atom": -0.763, "band_gap_with_spin_orbit_eV": 0.0, "states_at_fermi_level_with_spin_orbit_per_eV_per_atom": 0.53, "dimensions_of_bonding": 3, "is_polar": false, "nearest_neighbours_Å": {"Pd–Au": 2.86, "Y–Rh": 2.86}, "neighbours": {"Y": "4 Rh at 2.86 Å, 4 Pd at 2.90 Å and 4 Au at 2.98 Å [cuboctahedron]", "Rh": "4 Y at 2.86 Å, 4 Au at 2.90 Å and 4 Pd at 2.98 Å [cuboctahedron]", "Pd": "4 Au at 2.86 Å, 4 Y at 2.90 Å and 4 Rh at 2.98 Å [cuboctahedron]", "Au": "4 Pd at 2.86 Å, 4 Rh at 2.90 Å and 4 Y at 2.98 Å [cuboctahedron]"}, "shortest_distances_of_other_pairs_Å": {"Y–Y": 3.93, "Rh–Rh": 3.93, "Pd–Pd": 3.93, "Au–Au": 3.93}, "lowest_mixture_of_other_formulas": [{"formula": "Y2Pd5Au", "space_group": "Pbam", "share_of_atoms": 0.4, "formation_energy_eV_per_atom": -0.907, "structure_is_from": "Alexandria"}, {"formula": "YRh3", "space_group": "P6_3/mmc", "share_of_atoms": 0.333, "formation_energy_eV_per_atom": -0.598, "structure_is_from": "the Materials Project"}, {"formula": "YAu3", "space_group": "Pmmn", "share_of_atoms": 0.267, "formation_energy_eV_per_atom": -0.759, "structure_is_from": "the Materials Project"}], "energy_above_that_mixture_meV_per_atom": 9}, "notes_on_the_results": {"notes": ["The formation energy is relative to hcp Y (ferromagnetic in r²SCAN, unlike the real metal; the moments lower that metal by about 40 meV per Y atom), fcc Rh, fcc Pd (ferromagnetic in r²SCAN, unlike the real metal; the moments lower that metal by about 10 meV per Pd atom) and fcc Au.", "No lower state came from starting with parallel or opposed spins."]}, "run_times": {"relaxation_and_ground_state": ["The learned potential PET-MAD, first guess at the structure, which DFT may not use (4 atoms): 15 s on 4 vCPUs (AMD EPYC).", "r²SCAN single point, 9 runs: from 7 s (4 atoms, 432 k-points, light settings) to 29 s (8 atoms, 216 k-points, spin-polarised, light settings) on 4 vCPUs (AMD EPYC), summing to 2.3 min.", "r²SCAN relaxation (4 atoms, 560 k-points, 5 steps): 17 s on 4 vCPUs (AMD EPYC).", "r²SCAN relaxation (4 atoms, 2,904 k-points, 6 steps): 17 s on 16 vCPUs (AMD EPYC).", "r²SCAN single point with band energies (4 atoms, 640 k-points, bands at 498 k-points): 12 s on 4 vCPUs (AMD EPYC).", "r²SCAN single point with density of states (4 atoms, 2,000 k-points): 23 s on 4 vCPUs (AMD EPYC).", "r²SCAN+SOC single point with density of states (4 atoms, 2,000 k-points): 22 s on 16 vCPUs (AMD EPYC).", "Together these used 24 vCPU-minutes."]}}